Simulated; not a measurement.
{"formula": "Ba2PdZrO6", "space_group": "Fm-3m", "property": "band gap", "method": {"name": "HSE06, without phonons or spin–orbit coupling, but for the values that name the coupling", "program": "dft", "known_error": "We have no test on such crystals, and in our tests on nine compounds of Pd, Pt or Ir without moments, none an oxide, fluoride or chloride, HSE06 missed the measured gap by 0.3 eV on average, either way."}, "notes": ["If this gap lies between the filled and the empty d levels of Pd, excitations within that shell can absorb light far below it."], "structure": {"cell": {"a": 8.191}, "sites": [["Ba", "8c", 0.25, 0.25, 0.25], ["Pd", "4a", 0, 0, 0], ["Zr", "4b", 0.5, 0.5, 0.5], ["O", "24e", 0.2458, 0, 0]], "relaxed_in": "r²SCAN", "starting_structure": "a calculated one from the Alexandria database"}, "values": {"band_gap_eV": 2.81, "gap_type": "direct", "valence_top_at": "X", "conduction_bottom_at": "X", "least_direct_gap_eV": 2.81, "band_gap_with_spin_orbit_eV": 2.77}, "ground_state": {"method": "r²SCAN", "program": "dft", "energy_above_hull_meV_per_atom": 9, "band_gap_eV": 1.46, "magnetic_order": "none"}, "notes_on_the_results": {"notes": ["The gap with spin–orbit coupling is HSE06's, less the 0.04 eV that the coupling takes from the gap in r²SCAN on this structure."]}, "run_times": {"this_property": ["HSE06 single point with band energies (10 atoms, 5×5×5 k-mesh, bands at 3 k-points): 23 s on 16 vCPUs (AMD EPYC).", "r²SCAN+SOC single point with band energies (10 atoms, 4×4×4 k-mesh, with a search for the band edges over many further k-points): 8 s on 16 vCPUs (AMD EPYC).", "Together these used 8.3 vCPU-minutes.", "Of these, the runs added for a study of the band edges with spin–orbit coupling (methods run: r²SCAN+SOC) used 2.1 vCPU-minutes.", "A calculation may also rest on runs that weren't added for it."]}}